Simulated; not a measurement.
{"formula": "Mg2CrRh9", "space_group": "P4/mmm", "property": "altermagnetism and spin splitting", "method": {"name": "r²SCAN", "program": "dft", "known_error": "Its classing of a given order agreed with a second analysis for all 137 antiferromagnets in our tests, so it is as sure as the calculated order and structure."}, "notes": ["In the calculated order, spins are opposed in all of the Cr–Cr pairs at 3.81 Å and in none at 5.39 Å. The real crystal's pattern can be another.", "The remaining notes are on the crystal's structure and ground state.", "r²SCAN puts the magnetic metals Cr, Fe and Co too low in energy beside many of their compounds, so one that has been made can seem unstable, most of all where that element is among its competing phases.", "r²SCAN can give a metal moments that are too large, or that the real one lacks, and can choose the wrong order."], "structure": {"cell": {"a": 3.813, "c": 11.533}, "sites": [["Mg", "2g", 0, 0, 0.3324], ["Cr", "1a", 0, 0, 0], ["Rh", "1c", 0.5, 0.5, 0], ["Rh", "2e", 0, 0.5, 0.5], ["Rh", "2h", 0.5, 0.5, 0.3299], ["Rh", "4i", 0, 0.5, 0.1602]], "relaxed_in": "r²SCAN", "starting_structure": "a calculated one from the Alexandria database"}, "values": {"is_altermagnet": false, "largest_spin_moment_within_a_sphere_μB": 2.59}, "ground_state": {"method": "r²SCAN", "program": "dft", "energy_above_hull_meV_per_atom": 42, "magnetic_order": "antiferromagnetic"}, "notes_on_the_results": {"notes": ["It isn't an altermagnet, since a translation takes one spin's atoms to the other's, which makes the two spins' bands the same at every k-point. None of the orders that were searched is one."]}}